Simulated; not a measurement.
{"formula": "Ti4CoNiP2", "space_group": "Pm", "property": "optical response and colour of a metal", "method": {"name": "r²SCAN", "program": "dft", "known_error": "In our tests on 21 metals, its reflectance near 633 nm missed the measured one by 4 percentage points in the median, but by 19 to 28 in copper, TiN and AuAl₂, and in an earlier test by 38 in VN."}, "notes": ["The spectrum is that of independent particles, without local fields or spin–orbit coupling. The free electrons' damping isn't calculated, but taken as 0.1 eV. The transitions between bands are smeared by 0.1 eV, and their lifetimes, which would smooth peaks and dips, are left out.", "A reflectance is a flat surface's at normal incidence, and the colour is that of its mirror reflection in daylight. They and ε are means over polarisations. The film is free-standing and has that mean ε, and the sunlight is AM1.5G. The sphere is far smaller than the wavelength, and a value for a range is a mean over photon energy.", "The lowest plasmon is taken as the first energy at which ε₁ rises through zero with an ε₂ under 2, or under 5 if that zero is sharp. The strongest peak of energy loss can lie far higher. Over 8 eV ε₁ often grazes zero, so the plasmon can be many eV wide, and another zero could have counted. Its energy hasn't been tested against measurement.", "The remaining notes are on the crystal's structure and ground state.", "r²SCAN puts the magnetic metals Cr, Fe and Co too low in energy beside many of their compounds, so one that has been made can seem unstable, most of all where that element is among its competing phases."], "values": {"unscreened_plasma_energy_of_free_electrons_eV": 3.11, "least_unscreened_plasma_energy_over_polarisations_eV": 2.27, "polarisation_of_plasmon_and_onset": "in the direction in which the crystal conducts best", "lowest_plasmon_eV": 18.99, "interband_onset_eV": null, "reflectance_percent": {"450 nm": 50, "550 nm": 50, "633 nm": 50, "650 nm": 51}, "permittivity_at_633_nm": {"ε1": 4.1, "ε2": 19}, "interband_ε2": {"0.5 eV": 60, "0.75 eV": 50, "1 eV": 38, "1.25 eV": 26, "1.5 eV": 24, "2 eV": 19, "3 eV": 18, "5 eV": 9.4}, "colour_CIELAB": {"L*": 76, "a*": 0, "b*": 0, "C*": 0}, "sunlight_absorbed_by_an_opaque_piece_percent": 44, "daylight_through_a_10_nm_film_percent": 23, "width_of_hyperbolic_range_eV": 0.0, "absorption_of_a_small_sphere_in_water_um2_per_um3": {"400 to 700 nm": 12, "700 to 1350 nm": 5.4}, "mean_interband_ε2_from_800_to_2500_nm": 38}, "structure": {"cell": {"a": 4.885, "b": 3.462, "c": 6.945, "beta": 109.65}, "sites": [["Ti", "1a", 0, 0, 0], ["Ti", "1a", 0.4865, 0, 0.5006], ["Ti", "1b", 0.0653, 0.5, 0.6537], ["Ti", "1b", 0.5496, 0.5, 0.1379], ["Co", "1a", 0.4108, 0, 0.8738], ["Ni", "1b", 0.1365, 0.5, 0.2819], ["P", "1a", 0.9105, 0, 0.3656], ["P", "1b", 0.6387, 0.5, 0.7833]], "relaxed_in": "r²SCAN", "starting_structure": "a calculated one from the Open Quantum Materials Database"}, "ground_state": {"method": "r²SCAN", "program": "dft", "energy_above_hull_meV_per_atom": 73, "magnetic_order": "none"}, "notes_on_the_results": {"notes": ["The free electrons' plasma energy is 3.11 eV (3.9 along b, 3.0 perpendicular to the bc plane and 2.3 along c). The plasmon is given for light polarised in the direction in which the crystal conducts best. That polarisation's ε₁ first rises through zero at 1.21 eV, but with an ε₂ of 27 that is too damped to count as a plasmon. The lowest zero that is sharp, or has little loss, is the plasmon at 18.99 eV.", "For light polarised in the direction in which the crystal conducts best, the ε₂ of the transitions between bands is already over 1 at 0.3 eV, the lowest energy that is looked at, so no onset is given. A clear window, in which it stays under 1 just above the plasmon, is looked for only where the plasmon lies under 5 eV.", "At 633 nm, depending on the polarisation, the reflectance runs from 47 to 53%, a contrast of 6 points.", "The absorption of a small sphere of it in water has no strong, clear peak between 0.5 and 5 eV, but rises to 54 μm² per μm³ by 5 eV. The sphere's plasmon needs ε₁ near −3.5 and a small ε₂.", "From 5.59 eV to 6.57 eV, ε₁ is negative for one polarisation and positive for another, and that is the widest of several such stretches. But to count as hyperbolic it has to be larger in size than ε₂ in both, and no such range is 0.05 eV wide. Within that stretch it comes nearest at 6.01 eV, where ε is −1.8 + 7.6i along b and 1.8 + 7.9i at 8° from a."]}, "run_times": {"this_property": ["r²SCAN single point with independent-particle optics (8 atoms, 560 k-points, 280-point k-mesh for the optics, 113 bands, k·p interpolation between the k-points): 2.0 min on 4 vCPUs (Intel Xeon)."]}}